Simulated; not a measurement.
{"formula": "TiCrAs2", "space_group": "P-3m1", "property": "relaxed structure and formation energy", "method": {"name": "r²SCAN", "program": "dft", "known_error": "On magnetic metals in our tests, it missed measured formation enthalpies by 0.08 eV per atom and volumes by 2% on average. Its competing phases and elements may have used any of our builds. Put on one zero, their energies agreed within 0.13 meV per atom in nine of ten, but about one magnetic run in fifty ended in another state."}, "notes": ["A learned potential took the relaxation's first steps, and DFT finished it. No distortion of lower symmetry was looked for, except any that an order of spins or orbitals brings, so the crystal may be unstable against one.", "The hull is built from a list of measured and predicted phases of these elements, in the same method. Most of those were relaxed by a learned potential and then loosely by DFT, which in a few left the potential's cell as it was.", "In our tests the cohesive energies of 22 transition metals missed by 0.4 eV per atom on average, and a compound carries its elements' errors in proportion.", "The states at the Fermi level are averaged over about 0.1 eV.", "Our list of phases has no other structure of this formula, so none was compared.", "The relaxed crystal is itself among the listed phases, one from the Materials Project.", "r²SCAN puts the magnetic metals Cr, Fe and Co too low in energy beside many of their compounds, so one that has been made can seem unstable, most of all where that element is among its competing phases. In our tests, the formation energies of CoSb, Co₂P, Zr₂Co, HfCo₂, FeGe, FeSi and Cr₃Si lay about 0.1 to 0.2 eV per atom above measured ones, but those of Pt's alloys with Cr or Fe (CrPt₃, FePt, FePt₃ and Fe₃Pt) lay about as far below.", "A non-collinear magnetic order, of which none was calculated, may be lower.", "r²SCAN can give a metal moments that are too large, or that the real one lacks, and can choose the wrong order."], "caution": "Some of these results are doubtful; see the notes after them.", "values": {"formation_energy_eV_per_atom": -0.734, "energy_above_hull_meV_per_atom": 0, "cohesive_energy_eV_per_atom": 4.21, "band_gap_eV": 0.0, "states_at_fermi_level_per_eV_per_atom": 0.36, "unenhanced_sommerfeld_coefficient_mJ_per_K2_per_mol_of_atoms": 0.85, "density_g_per_cm3": 6.08, "volume_Å3_per_atom": 17.05, "magnetic_order": "antiferromagnetic", "kind_of_order_is_decided_in_this_method": true, "net_moment_μB_per_formula_unit": 0.0, "dimensions_of_bonding": 3, "is_polar": false, "nearest_neighbours_Å": {"Cr–As": 2.54, "Ti–As": 2.61}, "neighbours": {"Ti": "6 As at 2.61 Å and 2 Cr at 3.01 Å [TiAs₆ octahedron]", "Cr": "6 As at 2.54 Å and 2 Ti at 3.01 Å [CrAs₆ octahedron]", "As": "3 Cr at 2.54 Å and 3 Ti at 2.61 Å"}, "shortest_distances_of_other_pairs_Å": {"Ti–Ti": 3.62, "Cr–Cr": 3.62}, "lowest_mixture_of_other_formulas": [{"formula": "CrAs", "space_group": "P6_3/mmc", "share_of_atoms": 0.5, "formation_energy_eV_per_atom": -0.404, "structure_is_from": "the Materials Project"}, {"formula": "TiAs", "space_group": "P6_3/mmc", "share_of_atoms": 0.5, "formation_energy_eV_per_atom": -1.06, "structure_is_from": "the Materials Project"}], "energy_above_that_mixture_meV_per_atom": -2}, "structure": {"cell": {"a": 3.619, "c": 6.014}, "sites": [["Ti", "1a", 0, 0, 0], ["Cr", "1b", 0, 0, 0.5], ["As", "2d", "1/3", "2/3", 0.2593]], "relaxed_in": "r²SCAN", "before_relaxation": {"source": "a calculated one from the Materials Project", "space_group": "P-3m1", "cell": {"a": 3.64, "c": 5.936}, "sites": [["Ti", "1a", 0, 0, 0], ["Cr", "1b", 0, 0, 0.5], ["As", "2d", "1/3", "2/3", 0.2642]]}}, "notes_on_the_results": {"notes": ["Through its 6 As, Ti shares faces with 2 Cr, edges with 6 Ti, and corners with 12 Cr. Through its 6 As, Cr shares faces with 2 Ti, edges with 6 Cr, and corners with 12 Ti.", "The formation energy is relative to ω-Ti (lower in r²SCAN than its usual form), antiferromagnetic bcc Cr and black As (not its usual form).", "In its magnetic order, a distortion strains the crystal by up to 0.7% and shifts atoms by up to 0.10 Å, which is averaged out in the structure that is given."]}, "run_times": {"relaxation_and_ground_state": ["r²SCAN single point, 10 runs: from 5 s (4 atoms, 196 k-points, spin-polarised) to 83 s (8 atoms, 2,304 k-points, spin-polarised) on 4 vCPUs, summing to 3.1 min.", "r²SCAN single point, 7 runs (spin-polarised): from 10 s (8 atoms, 486 k-points, light settings) to 74 s (16 atoms, 1,152 k-points) on 16 vCPUs, summing to 3.7 min.", "r²SCAN relaxation, 3 runs (spin-polarised): from 11 s (4 atoms, 700 k-points, 5 steps) to 44 s (8 atoms, 252 k-points, 6 steps) on 4 vCPUs (Intel Xeon), summing to 89 s.", "r²SCAN relaxation (4 atoms, 3,564 k-points, spin-polarised, 5 steps): 4 s on one H100 GPU.", "r²SCAN relaxation, 2 runs (spin-polarised, 6 steps): 14 s (16 atoms, 126 k-points) and 30 s (4 atoms, 4,608 k-points) on 16 vCPUs (AMD EPYC).", "r²SCAN single point with band energies (16 atoms, 1,152 k-points, bands at 253 k-points, spin-polarised): 73 s on 16 vCPUs (AMD EPYC).", "Together these used 1.8 vCPU-hours and 4 s of an H100."]}}